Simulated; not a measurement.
{"material": "amorphous Si₅₇B₄₃ at 2.336 g/cm³", "family": "covalent amorphous films", "design": {"base": "Si", "second": "B", "second_percent": 43, "third": null, "third_percent": 0, "fourth": null, "fourth_percent": 0, "packing": 99}, "nominal_atomic_percent": {"B": 43.0, "Si": 57.0}, "method": "One cell of this glass, which learned potentials quenched from the melt and DFT then relaxed. One cell's values scatter about the glass's. Springs hindered gas molecules from forming while it was hot, and where there is Si they also hinder any O from bonding to C or H. The density is an input. So fast a quench leaves far more dangling bonds than a real film has, and the composition may really crystallise or unmix. VASP then calculated the cells in r²SCAN+rVV10 at one k-point, without spin. A cell counts as relaxed if no force is over 0.15 eV/Å. A learned potential proposes how the ions follow a strain or a field, and directions in which it slides are pinned. That can leave one cell's modulus a fifth too high. The moduli are Voigt's averages, an upper bound. Neighbours are counted within 0.4 Å of the sum of their covalent radii but not across four-membered rings, and their means are over the atoms other than hydrogen. The mean bond length averages each kind of bond's median, and leaves out bonds to hydrogen. The formation energy is from the elements' crystals and molecules, whose runs had their own cutoff and k-meshes, with no correction. The electrons' responses are plain r²SCAN's. The spectrum is of independent electrons on a finer mesh, with the empty bands raised by HSE06's shift. The index is at 633 nm, from ε∞ in a finite field, with that spectrum's dispersion. A defect's absorption can pull a cell's index below √ε∞.", "check_against_measurements": {"summary": "Against measurements on deposited films, at their measured densities, this method's mean error, and its root-mean-square error in a change, were: Young's modulus 15% high and 31% (9 cases, and 4 with no value); index 31% high and 76% (10 cases, and 7 with no value); dielectric constant κ 4% low and 23% (13 cases, and 1 with no value). Over amorphous materials of all sorts, they were 1% high and 2% for 50 bond lengths, and 1% high and 13% for 53 coordination numbers. The index did no better than predicting no change. No formation energy or thermal conductivity was compared.", "properties": {"Young's modulus": {"bar": "missed, with an error in a change of 31%, against a bar of 22% and 143% for predicting no change", "least_change_taken_as_resolved": "37%"}, "dielectric constant κ": {"bar": "missed, with an error in a change of 23%, against a bar of 15% and 40% for predicting no change", "least_change_taken_as_resolved": "27%"}, "mean bond length": {"bar": "missed, with an error in a change of 2.7% among films, against a bar of 2% and 22% for predicting no change", "least_change_taken_as_resolved": "4%"}, "mean coordination number": {"bar": "missed, with an error in a change of 13% (15% among films), against a bar of 10% and 69% for predicting no change", "least_change_taken_as_resolved": "17%"}}, "failed": {"refractive index": "an error in a change of 76%, against a bar of 3.5% and 18% for predicting no change"}}, "atoms_in_the_cell": {"B": 44, "Si": 58}, "density_g_per_cm3": 2.336, "youngs_modulus_gpa": 137.972, "mean_coordination": 4.765, "mean_bond_length_angstrom": 2.078, "formation_energy_ev_per_atom": 0.309, "pressure_gpa": -1.699, "bulk_modulus_gpa": 92.503, "shear_modulus_gpa": 55.126, "hse06_gap_between_levels_at_gamma_ev": 0.472, "failures": ["It gave no response to a field. Its gap in r²SCAN is under 0.25 eV, which is too narrow for a finite field."], "structure_from_the_learned_potential": {"cubic_cell_side_angstrom": 11.437, "positions_angstrom": {"B": [[5.05, 8.487, 5.546], [8.052, 5.889, 6.517], [2.128, 3.146, 1.262], [0.21, 3.362, 9.5], [0.963, 7.287, 11.249], [3.205, 6.067, 6.219], [1.301, 2.662, 2.865], [4.85, 6.654, 5.689], [4.0, 3.063, 7.592], [2.359, 4.863, 1.317], [0.721, 8.807, 10.014], [9.536, 7.394, 10.831], [3.665, 9.54, 5.648], [1.548, 8.745, 0.481], [2.616, 1.247, 9.543], [10.801, 6.674, 0.398], [0.922, 4.213, 2.035], [8.53, 6.967, 5.391], [6.408, 3.319, 9.159], [10.319, 9.394, 1.585], [3.049, 2.358, 2.634], [4.215, 8.902, 4.021], [10.977, 10.113, 10.257], [11.089, 7.045, 10.121], [4.008, 3.625, 3.556], [0.133, 8.012, 1.465], [1.023, 4.097, 3.794], [2.444, 2.916, 4.282], [5.33, 7.531, 4.162], [0.54, 9.804, 1.462], [4.726, 3.872, 8.996], [1.656, 5.545, 2.922], [3.792, 7.826, 6.713], [9.762, 7.9, 1.04], [2.316, 8.9, 6.443], [5.219, 2.649, 10.233], [3.747, 3.689, 1.742], [5.69, 3.592, 7.57], [1.54, 4.523, 9.363], [2.065, 7.284, 6.356], [0.982, 10.239, 11.219], [10.86, 10.711, 0.455], [3.722, 2.499, 9.294], [10.365, 8.551, 9.696]], "Si": [[4.877, 10.312, 2.647], [4.664, 0.681, 9.684], [6.115, 5.84, 0.518], [8.169, 4.136, 9.75], [7.368, 7.41, 3.875], [9.206, 4.777, 7.747], [1.295, 9.69, 7.993], [6.928, 10.105, 1.264], [0.662, 7.25, 3.262], [6.527, 9.773, 6.185], [7.103, 5.394, 2.751], [9.225, 9.454, 11.19], [3.59, 8.831, 0.88], [3.706, 5.523, 2.616], [7.287, 2.557, 1.719], [10.116, 11.249, 8.868], [8.977, 4.155, 2.404], [6.935, 7.803, 8.787], [10.324, 8.967, 7.751], [2.707, 4.95, 4.648], [0.173, 6.959, 6.882], [9.559, 2.192, 4.581], [10.161, 3.136, 10.874], [11.283, 1.271, 3.064], [10.417, 6.597, 4.897], [2.106, 8.915, 4.307], [2.648, 11.399, 11.108], [7.9, 0.341, 9.63], [1.863, 2.803, 10.611], [2.22, 5.734, 10.953], [11.276, 5.541, 8.77], [10.708, 4.757, 1.035], [7.131, 1.876, 7.827], [5.645, 0.072, 7.539], [7.853, 6.375, 10.419], [7.262, 1.947, 3.974], [3.213, 0.415, 2.035], [4.302, 5.831, 9.93], [2.91, 1.962, 6.158], [10.217, 1.11, 0.908], [9.28, 2.55, 6.908], [11.078, 1.867, 8.237], [1.315, 10.782, 3.009], [4.551, 7.789, 8.618], [4.424, 9.569, 10.265], [6.862, 9.73, 10.272], [8.253, 8.348, 6.834], [7.949, 0.694, 0.554], [5.945, 3.911, 4.248], [6.173, 11.359, 4.433], [6.172, 5.139, 6.314], [4.941, 7.327, 2.092], [4.197, 0.082, 5.718], [5.41, 3.489, 0.62], [1.634, 0.702, 7.856], [8.538, 8.794, 2.374], [2.984, 4.782, 7.901], [10.542, 4.331, 4.356]]}}, "structure_relaxed_by_dft": {"cubic_cell_side_angstrom": 11.437, "positions_angstrom": {"B": [[5.06, 8.475, 5.522], [8.071, 5.847, 6.5], [2.123, 3.142, 1.278], [0.192, 3.346, 9.514], [0.95, 7.319, 11.171], [3.146, 6.061, 6.216], [1.306, 2.647, 2.876], [4.816, 6.64, 5.673], [3.977, 3.129, 7.633], [2.327, 4.881, 1.32], [0.843, 8.938, 10.059], [9.51, 7.381, 10.889], [3.687, 9.6, 5.604], [1.569, 8.757, 0.416], [2.576, 1.26, 9.522], [10.773, 6.671, 0.457], [0.916, 4.195, 2.063], [8.501, 6.948, 5.377], [6.417, 3.286, 9.136], [10.366, 9.428, 1.597], [3.067, 2.363, 2.654], [4.228, 8.952, 4.011], [11.006, 10.135, 10.276], [10.96, 6.882, 10.188], [4.016, 3.642, 3.561], [0.167, 8.042, 1.452], [1.031, 4.083, 3.822], [2.44, 2.931, 4.307], [5.291, 7.548, 4.111], [0.601, 9.839, 1.461], [4.744, 3.839, 9.057], [1.651, 5.548, 2.935], [3.777, 7.765, 6.676], [9.76, 7.919, 1.098], [2.355, 8.938, 6.441], [5.215, 2.585, 10.26], [3.741, 3.702, 1.737], [5.64, 3.663, 7.577], [1.575, 4.518, 9.374], [2.021, 7.314, 6.383], [1.019, 10.317, 11.259], [10.931, 10.759, 0.477], [3.67, 2.536, 9.317], [10.455, 8.508, 9.749]], "Si": [[4.954, 10.319, 2.605], [4.594, 0.669, 9.663], [6.128, 5.829, 0.553], [8.158, 4.099, 9.768], [7.36, 7.438, 3.859], [9.166, 4.747, 7.759], [1.314, 9.727, 7.995], [6.982, 10.058, 1.196], [0.7, 7.289, 3.269], [6.543, 9.741, 6.233], [7.119, 5.41, 2.774], [9.248, 9.474, 11.198], [3.604, 8.814, 0.798], [3.692, 5.52, 2.613], [7.233, 2.451, 1.65], [10.173, 11.245, 8.855], [8.881, 4.058, 2.323], [6.938, 7.773, 8.809], [10.323, 8.904, 7.797], [2.701, 4.964, 4.656], [0.158, 6.917, 6.904], [9.534, 2.214, 4.502], [10.149, 3.127, 10.904], [11.276, 1.267, 3.065], [10.396, 6.622, 4.883], [2.083, 8.965, 4.338], [2.65, 0.065, 11.161], [7.928, 0.236, 9.604], [1.873, 2.838, 10.613], [2.21, 5.76, 10.945], [11.249, 5.463, 8.801], [10.705, 4.753, 1.084], [7.153, 1.811, 7.873], [5.607, 0.073, 7.52], [7.831, 6.346, 10.438], [7.239, 1.922, 3.921], [3.271, 0.422, 2.077], [4.293, 5.802, 9.908], [2.917, 2.0, 6.18], [10.218, 1.128, 0.916], [9.255, 2.566, 6.848], [11.051, 1.883, 8.179], [1.335, 10.81, 3.045], [4.574, 7.765, 8.597], [4.443, 9.6, 10.202], [6.831, 9.679, 10.267], [8.25, 8.298, 6.86], [7.978, 0.644, 0.505], [5.963, 3.895, 4.249], [6.197, 11.333, 4.461], [6.165, 5.128, 6.276], [4.907, 7.312, 2.08], [4.205, 0.149, 5.682], [5.399, 3.484, 0.618], [1.607, 0.723, 7.826], [8.57, 8.837, 2.425], [2.942, 4.821, 7.862], [10.534, 4.37, 4.29]]}}, "run_times": ["melt and quenches on learned NEPs in LAMMPS, and an anneal on PET-MAD-S 1.6, 6 runs (98 to 102 atoms): 2,373 to 3,679 s each on 4 vCPUs (Intel Xeon).", "r²SCAN+rVV10 relaxation in VASP, 6 runs (98 to 102 atoms): 322 to 1,120 s each on 16 vCPUs (AMD EPYC, Intel Xeon).", "a step, with no result, 4 runs: 46 to 5,158 s each on 16 vCPUs (AMD EPYC, Intel Xeon).", "r²SCAN+rVV10 elastic constants in VASP, 6 runs (98 to 102 atoms): 464 to 851 s each on 16 vCPUs (AMD EPYC, Intel Xeon).", "HSE06 levels in VASP, 4 runs (98 to 102 atoms): 72 to 118 s each on 16 vCPUs (AMD EPYC).", "r²SCAN optical spectrum in VASP, 4 runs (98 to 102 atoms): 260 to 449 s each on 16 vCPUs (AMD EPYC)."]}